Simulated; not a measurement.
{"formula": "SrCaMgSbAs", "space_group": "Cmc2_1", "property": "lattice thermal conductivity", "of": {"temperature_K": 300}, "method": {"name": "the phonons' Boltzmann equation with three-phonon, four-phonon and isotope scattering, and wave-like tunnelling between branches, on forces from r²SCAN+rVV10", "program": "The DFT code, phono3py 4.13 and FourPhonon 1.3, with our own scripts for the force constants", "known_error": "In our test of r²SCAN near 300 K on 44 crystals that are bonded in three dimensions, it lay typically 13% above single crystals' measured values and 50% above polycrystals', and one in ten was off by a factor of 2."}, "notes": ["Sr and Ca are ordered here on sites with like surroundings, over which a real sample may mix them at random. The conductivity is the ordered model's. Scattering by disorder is left out, so the disordered alloy's may be several times lower, above all where it mixes unlike masses.", "The conductivity is a mean over directions, for the perfect lattice as it is at 0 K, whether or not that survives to this temperature.", "The force constants were fitted to the forces in 142 randomly displaced supercells, with Born charges found by perturbation theory with r²SCAN.", "The strongest bonds set the cubic forces' share, which says little of a loosely held atom.", "The carriers' medians are weighted by the heat that each mode carries, and that of the free path needn't be the product of the other two. These medians follow whichever modes still carry the heat, so more scattering can raise them.", "Branches are counted from the lowest at each wavevector.", "The phonons' mesh has 810 wavevectors, and a listed mode's share of the heat is that of all its equivalent wavevectors together. The modes nearest Γ also stand for the longer waves that the mesh misses, so their shares, and those of the lowest frequencies, depend on the mesh.", "Tunnelling between branches is in the conductivity, and is left out of the shares of the heat and of the medians.", "Wavevectors q are in the reciprocal axes of the conventional cell.", "The values leave out spin–orbit coupling.", "The remaining notes are on the crystal's structure and ground state.", "The gap in r²SCAN+rVV10 is typically 20 to 30% too narrow, by our tests.", "With spin–orbit coupling a gap in r²SCAN+rVV10 is usually too narrow, so it needn't be nearer the real one than the gap without."], "values": {"conductivity_W_per_m_K": 2.8, "conductivity_by_axis_W_per_m_K": {"a": 3.8, "b": 2.2, "c": 2.4}, "isotopically_pure_conductivity_W_per_m_K": 2.8, "conductivity_in_100_nm_grains_W_per_m_K": 1.9, "conductivity_by_axis_within_one_100_nm_grain_W_per_m_K": {"a": 2.7, "b": 1.5, "c": 1.7}, "frequency_below_which_heat_is_carried_in_100_nm_grains_cm-1": {"50%": 56, "90%": 109}, "percent_of_heat_by_the_lowest_three_branches_in_100_nm_grains": 63, "lattice_thermal_diffusivity_mm2_per_s": 2.1, "isochoric_heat_capacity_MJ_per_m3_K": 1.35, "heat_carriers": {"median_free_path_nm": 30, "median_speed_km_per_s": 2.1, "median_lifetime_ps": 12, "percent_of_heat_capacity_that_carries_half_the_heat": 1.3}, "frequency_below_which_heat_is_carried_cm-1": {"50%": 44, "90%": 99}, "percent_of_heat_by_frequency_cm-1": {"0 to 20": 11, "20 to 40": 32, "40 to 60": 24, "60 to 80": 15, "80 to 100": 8, "100 to 120": 5, "120 to 140": 2, "over 140": 3}, "percent_of_heat_by_branch": {"1": 25, "2": 21, "3": 26, "4": 5, "5": 5, "6": 5, "7 to 30": 14}, "modes_that_carry_the_most_heat": [{"branch": 3, "at": "q = (1/15, 0, 0)", "equivalent_wavevectors": 2, "frequency_cm-1": 24, "speed_km_per_s": 4.7, "lifetime_ps": 68, "percent_of_heat": 3.2}, {"branch": 3, "at": "q = (0, 0, 1/9)", "equivalent_wavevectors": 2, "frequency_cm-1": 18, "speed_km_per_s": 3.4, "lifetime_ps": 110, "percent_of_heat": 2.7}, {"branch": 1, "at": "q = (1/15, 0, 1/9)", "equivalent_wavevectors": 4, "frequency_cm-1": 15, "speed_km_per_s": 2.1, "lifetime_ps": 140, "percent_of_heat": 2.4}, {"branch": 3, "at": "q = (1/15, 0, 1/9)", "equivalent_wavevectors": 4, "frequency_cm-1": 32, "speed_km_per_s": 4.5, "lifetime_ps": 29, "percent_of_heat": 2.2}, {"branch": 3, "at": "q = (0, 1/3, 1/9)", "equivalent_wavevectors": 4, "frequency_cm-1": 33, "speed_km_per_s": 3.8, "lifetime_ps": 33, "percent_of_heat": 2.2}, {"branch": 2, "at": "q = (1/15, 1/3, 1/9)", "equivalent_wavevectors": 8, "frequency_cm-1": 24, "speed_km_per_s": 2.6, "lifetime_ps": 42, "percent_of_heat": 2.1}, {"branch": 3, "at": "q = (1/15, 1/3, 1/9)", "equivalent_wavevectors": 8, "frequency_cm-1": 43, "speed_km_per_s": 4.3, "lifetime_ps": 14, "percent_of_heat": 2.1}, {"branch": 3, "at": "q = (0, 1/3, 0)", "equivalent_wavevectors": 2, "frequency_cm-1": 27, "speed_km_per_s": 4.0, "lifetime_ps": 36, "percent_of_heat": 1.7}], "heat_capacity_weighted_anharmonic_linewidth_percent_of_frequency": 1.3, "cubic_forces_at_classical_thermal_displacements_percent_of_harmonic": 18, "four_phonon_percent_of_heat_carrying_phonons_scattering": 5, "tunnelling_percent_of_conductivity": 3}, "structure": {"cell": {"a": 4.494, "b": 17.094, "c": 7.605}, "sites": [["Sr", "4a", 0, 0.2106, 0], ["Ca", "4a", 0, 0.0344, 0.3557], ["Mg", "4a", 0, 0.4036, 0.1879], ["Sb", "4a", 0, 0.4348, 0.5639], ["As", "4a", 0, 0.1676, 0.5975]], "relaxed_in": "r²SCAN+rVV10", "starting_structure": "a calculated one from the Open Quantum Materials Database"}, "ground_state": {"method": "r²SCAN+rVV10", "program": "dft", "energy_above_hull_meV_per_atom": 0, "magnetic_order": "none"}, "notes_on_the_results": {"notes": ["The conductivity would be 5% higher without four-phonon scattering, and 1% lower in the relaxation-time approximation.", "Our own correction for the longest sound waves, which phono3py's mesh samples poorly, gives 11% of the conductivity.", "The grains' walls are taken to scatter every phonon. The conductivity in grains includes 0.10 W/(m K) of tunnelling, which was calculated again with the walls' scattering added to the modes' widths. The values by axis within one grain include tunnelling.", "Tunnelling isn't calculated again for the mean values without four-phonon scattering and with one isotope of each element, but is held at 0.09 W/(m K).", "By the fitted force constants, the lowest optical mode at Γ is 59 cm⁻¹, with 41% of its kinetic energy on Sb, 38% on Sr and 15% on As; and the lowest mode of the waves that double the cell, at q = (0, 0, 1/2), is 37 cm⁻¹, with 38% of its kinetic energy on Sr, 30% on Sb, 18% on As and 10% on Ca. Under 40 cm⁻¹ the fit can be off by tens of cm⁻¹, and can hide a weak instability. A mode can be low because its atoms are heavy, so these shares needn't show which atom is held most loosely.", "A separate calculation of its harmonic spectrum, by frozen waves, found no imaginary mode at its own wavevectors."]}, "run_times": {"this_property": ["Drawing of randomly displaced supercells: 2 s on 4 vCPUs (AMD EPYC).", "r²SCAN+rVV10 single point, 146 runs: from 5 s (40 atoms, 4 k-points) to 26 s (50 atoms, 2×2×2 k-mesh) on 16 vCPUs (AMD EPYC), summing to 31 min.", "r²SCAN DFPT permittivity and Born charges with their ground state (10 atoms, 80 k-points, further k-points of its own for the field's response): 65 s on 16 vCPUs (AMD EPYC).", "phono3py and FourPhonon, phonon Boltzmann transport with three-phonon scattering and randomly sampled four-phonon processes, after a fit of force constants to given forces (10 atoms, 810 three-phonon q-points): 3.7 min on 16 vCPUs (Intel Xeon).", "Together these used 9.4 vCPU-hours."]}}